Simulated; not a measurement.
{"formula": "Mg2FeNbO6", "space_group": "R3", "property": "infrared spectrum", "method": {"name": "r²SCAN+U (U = 2.5 eV on Fe), from the harmonic vibrations at Γ and the Born charges, with those charges from Berry phases, and with the electronic permittivity in HSE06", "program": "dft", "known_error": "In our tests of r²SCAN on 200 measured infrared and Raman lines of 41 crystals, half of the frequencies were within 1.6% and nine in ten within 7%, soft ones worst, but no intensity was compared with a measurement; none of those tests was on a magnet."}, "notes": ["By symmetry, the optical modes are 9A + 9E, seen in both Raman and infrared spectra.", "Only a few kinds of bond are examined in naming a mode's motion, so it may also stretch others.", "The lines are at their harmonic, transverse frequencies. Stability away from Γ wasn't calculated. Intensities are areas, averaged over directions and for a mole of the formula as it's written. A relative one has the largest as 100. Brackets give the direction of the field that is absorbed. Only the main shares of the kinetic energy are given.", "The remaining notes are on the crystal's structure and ground state.", "In our tests on oxides, the gap in r²SCAN with a U missed measured ones by 0.5 eV on average, and was about as often too wide as too narrow.", "r²SCAN+U can choose the wrong magnetic order, or give one to a crystal that really has none."], "caution": "Some of these results are doubtful; see the notes after them.", "structure": {"cell": {"a": 5.14, "c": 13.893}, "sites": [["Mg", "3a", 0, 0, 0], ["Mg", "3a", 0, 0, 0.4965], ["Fe", "3a", 0, 0, 0.7126], ["Nb", "3a", 0, 0, 0.2086], ["O", "9b", 0.0366, 0.3481, 0.2705], ["O", "9b", 0.0411, 0.6827, 0.7724]], "relaxed_in": "r²SCAN+U (U = 2.5 eV on Fe)", "starting_structure": "a calculated one from the Alexandria database"}, "values": {"infrared_active_lines": 18, "strongest_line_cm-1": 411, "its_intensity_km_per_mol": 1937, "total_intensity_km_per_mol": 11364, "highest_polar_longitudinal_frequency_cm-1": 801, "lines": [{"frequency_cm-1": 209, "symmetry": "A (∥ c)", "relative_intensity": 11, "raman_active": true, "kinetic_energy": "Fe 47%, Mg 30%"}, {"frequency_cm-1": 229, "symmetry": "A (∥ c)", "relative_intensity": 52, "raman_active": true, "kinetic_energy": "O 34%, Mg 26%, Nb 24%"}, {"frequency_cm-1": 229, "symmetry": "E (⊥ c)", "relative_intensity": 53, "raman_active": true, "kinetic_energy": "Fe 44%, O 36%, Nb 18%"}, {"frequency_cm-1": 246, "symmetry": "E (⊥ c)", "relative_intensity": 46, "raman_active": true, "kinetic_energy": "O 51%, Nb 28%, Mg 18%"}, {"frequency_cm-1": 295, "symmetry": "E (⊥ c)", "relative_intensity": 18, "raman_active": true, "kinetic_energy": "O 77%"}, {"frequency_cm-1": 307, "symmetry": "A (∥ c)", "relative_intensity": 37, "raman_active": true, "kinetic_energy": "Mg 57%, O 36%"}, {"frequency_cm-1": 313, "symmetry": "E (⊥ c)", "relative_intensity": 0, "raman_active": true, "kinetic_energy": "O 44%, Mg 34%, Fe 17%"}, {"frequency_cm-1": 358, "symmetry": "E (⊥ c)", "relative_intensity": 39, "raman_active": true, "kinetic_energy": "Mg 57%, O 37%"}, {"frequency_cm-1": 376, "symmetry": "A (∥ c)", "relative_intensity": 1, "raman_active": true, "kinetic_energy": "Mg 47%, O 35%"}, {"frequency_cm-1": 403, "symmetry": "A (∥ c)", "relative_intensity": 6, "raman_active": true, "kinetic_energy": "O 76%"}, {"frequency_cm-1": 411, "symmetry": "E (⊥ c)", "relative_intensity": 100, "raman_active": true, "kinetic_energy": "O 51%, Mg 47%"}, {"frequency_cm-1": 445, "symmetry": "A (∥ c)", "relative_intensity": 8, "raman_active": true, "kinetic_energy": "O 85%"}, {"frequency_cm-1": 453, "symmetry": "E (⊥ c)", "relative_intensity": 59, "raman_active": true, "kinetic_energy": "O 88%"}, {"frequency_cm-1": 523, "symmetry": "A (∥ c)", "relative_intensity": 4, "raman_active": true, "kinetic_energy": "O 97%"}, {"frequency_cm-1": 562, "symmetry": "E (⊥ c)", "relative_intensity": 28, "raman_active": true, "kinetic_energy": "O 92%", "motion": "stretches Fe–O"}, {"frequency_cm-1": 563, "symmetry": "A (∥ c)", "relative_intensity": 58, "raman_active": true, "kinetic_energy": "O 95%", "motion": "stretches Nb–O and Fe–O"}, {"frequency_cm-1": 615, "symmetry": "E (⊥ c)", "relative_intensity": 65, "raman_active": true, "kinetic_energy": "O 91%", "motion": "stretches Nb–O"}, {"frequency_cm-1": 775, "symmetry": "A (∥ c)", "relative_intensity": 3, "raman_active": true, "kinetic_energy": "O 99%", "motion": "stretches Nb–O and Fe–O"}]}, "ground_state": {"method": "r²SCAN+U", "program": "dft", "energy_above_hull_meV_per_atom": 33, "magnetic_order": "antiferromagnetic"}, "notes_on_the_results": {"notes": ["Those differ slightly, which adds to the error of any difference between the runs, and can by itself fail a check.", "The field's k-mesh was a little too coarse. So HSE06's response is corrected by half of the change that PBEsol+U shows from that mesh to a converged one, since HSE06's electronic permittivity changed by about that share in our tests. Uncorrected, the mean electronic permittivity is 4.37. In our tests HSE06's electronic permittivity was 5% below the measured one in MnO, and 7 to 25% below PBEsol+U's in four oxides.", "The Born charges, as means over directions and each element's atoms, are 2.12 for Mg, 4.01 for Fe, 6.48 for Nb and −2.46 for O. A line's dipole needn't follow from the mean Born charges, since their principal values run from −4.21 to −1.50 for O."]}, "run_times": {"this_property": ["r²SCAN+U finite-difference Γ-point phonons with their ground state (20 atoms, 49 k-points, spin-polarised): 2.3 min on 16 vCPUs (AMD EPYC).", "r²SCAN+U single point with Berry-phase polarisation, 21 runs (20 atoms, 5×5×5 k-mesh, spin-polarised): 10 to 30 s each on 16 vCPUs (AMD EPYC), summing to 8.2 min.", "HSE06 single point (20 atoms, 16 k-points, spin-polarised): 19 s on 16 vCPUs (AMD EPYC).", "HSE06 DFPT permittivity and Born charges with their ground state (20 atoms, 16 k-points, spin-polarised): 13 min on 16 vCPUs (AMD EPYC).", "PBEsol+U single point (20 atoms, 49 k-points, spin-polarised): 12 s on 4 vCPUs (AMD EPYC).", "PBEsol+U single point (20 atoms, 242 k-points, spin-polarised): 13 s on 16 vCPUs (AMD EPYC).", "PBEsol+U single point with band energies, 3 runs (20 atoms, 242 k-points, spin-polarised): from 12 s (bands at 15 k-points) to 18 s (bands at 52 k-points) on 16 vCPUs (AMD EPYC), summing to 46 s.", "PBEsol+U DFPT permittivity and Born charges with their ground state (20 atoms, 16 k-points, spin-polarised): 43 s on 16 vCPUs (AMD EPYC).", "PBEsol+U DFPT permittivity and Born charges with their ground state (20 atoms, 81 k-points, further k-points of its own for the field's response, spin-polarised): 31 s on 16 vCPUs (AMD EPYC).", "Together these used 7.0 vCPU-hours."]}}